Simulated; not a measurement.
{"material": "amorphous Al₅₂Si₄₈ oxide", "family": "silicate glasses and oxynitrides", "design": {"base": "Al", "second": "Si", "second_percent": 48, "third": null, "third_percent": 0, "fourth": null, "fourth_percent": 0, "nitrogen": 0}, "nominal_atomic_percent": {"Al": 18.98, "O": 63.5, "Si": 17.52}, "method": "One cell of this glass, which learned potentials quenched from the melt and DFT then relaxed. One cell's values scatter about the glass's. Springs kept the hot anions from pairing. So fast a quench leaves more disorder than a real glass has, and the composition may really crystallise or unmix. VASP then calculated the cells in r²SCAN+rVV10 at one k-point, without spin. A cell counts as relaxed if no force is over 0.15 eV/Å. A learned potential proposes how the ions follow a strain or a field, and directions in which it slides are pinned. That can leave one cell's modulus a fifth too high. The moduli are Voigt's averages, an upper bound. Neighbours are counted within 1.32 times the cation's usual distance to its three nearest anions, and their means are over the cations. The mean bond length averages each kind of bond's median. The formation energy is from the elements' crystals and molecules, whose runs had their own cutoff and k-meshes, with no correction. The electrons' responses are plain r²SCAN's. The spectrum is of independent electrons on a finer mesh, with the empty bands raised by HSE06's shift. Tauc's line is fitted where α is 30,000 to 200,000 per cm, and no gap is given where it ends well below the cells' lowest transitions. The index is at 633 nm, from ε∞ in a finite field, with that spectrum's dispersion.", "check_against_measurements": {"summary": "Against measurements on dense films and bulk glasses of oxides and oxynitrides, this method's mean error, and its root-mean-square error in a change, were: density 1% low and 5% (45 cases); Young's modulus 18% low and 21% (29 cases); index 1% high and 3% (34 cases); dielectric constant κ 3% low and 37% (76 cases); Tauc gap 13% low and 23% (31 cases, and 1 with no value). Over amorphous materials of all sorts, they were 1% high and 2% for 50 bond lengths, and 1% high and 13% for 53 coordination numbers. No formation energy or thermal conductivity was compared.", "properties": {"density": {"bar": "met", "least_change_taken_as_resolved": "12%"}, "Young's modulus": {"bar": "missed, with an error in a change of 21% (23% among films), against a bar of 11% and 64% for predicting no change", "least_change_taken_as_resolved": "26%"}, "refractive index": {"bar": "missed, with an error in a change of 4.1% among films, against a bar of 3.5% and 19% for predicting no change", "least_change_taken_as_resolved": "7%"}, "dielectric constant κ": {"bar": "missed, with an error in a change of 37% (45% among films), against a bar of 15% and 90% for predicting no change", "least_change_taken_as_resolved": "45%"}, "Tauc gap": {"bar": "missed, with an error in a change of 23%, against a bar of 9% and 39% for predicting no change", "least_change_taken_as_resolved": "26%"}, "mean bond length": {"bar": "missed, with an error in a change of 2.7% among films, against a bar of 2% and 22% for predicting no change", "least_change_taken_as_resolved": "4%"}, "mean coordination number": {"bar": "missed, with an error in a change of 13% (15% among films), against a bar of 10% and 69% for predicting no change", "least_change_taken_as_resolved": "17%"}}}, "atoms_in_the_cell": {"Al": 20, "O": 66, "Si": 18}, "density_g_per_cm3": 2.445, "youngs_modulus_gpa": 81.244, "mean_coordination": 4.105, "mean_bond_length_angstrom": 1.708, "formation_energy_ev_per_atom": -3.036, "static_dielectric_constant": 5.229, "refractive_index": 1.524, "tauc_gap_ev": 6.09, "bulk_modulus_gpa": 58.938, "shear_modulus_gpa": 31.98, "electronic_dielectric_constant": 2.296, "hse06_gap_between_levels_at_gamma_ev": 5.856, "failures": [], "structure_from_the_learned_potential": {"cubic_cell_side_angstrom": 11.263, "positions_angstrom": {"Al": [[5.478, 3.82, 8.257], [0.312, 3.787, 3.226], [0.684, 3.025, 11.255], [7.073, 5.562, 6.441], [6.6, 11.03, 6.671], [9.081, 6.323, 1.374], [8.806, 7.42, 4.296], [9.876, 3.982, 9.551], [9.304, 4.302, 4.598], [3.467, 7.908, 8.328], [9.21, 3.223, 1.404], [11.162, 6.254, 3.978], [4.778, 10.365, 8.588], [1.771, 10.633, 8.307], [8.091, 11.192, 8.7], [3.175, 1.529, 9.819], [2.278, 2.176, 2.522], [10.924, 9.311, 4.493], [8.503, 10.502, 4.521], [8.08, 2.779, 7.086]], "O": [[8.454, 1.721, 1.294], [0.859, 5.483, 2.66], [5.03, 8.472, 9.077], [1.079, 9.592, 3.588], [9.262, 3.48, 8.048], [6.591, 4.23, 9.495], [8.91, 5.424, 9.956], [2.448, 0.554, 2.971], [2.039, 1.252, 8.355], [0.346, 3.147, 9.244], [2.036, 7.03, 0.921], [4.598, 7.506, 3.231], [8.404, 5.679, 5.29], [7.329, 6.339, 7.942], [2.94, 6.997, 9.7], [6.115, 9.33, 2.042], [10.147, 10.734, 5.376], [6.767, 9.223, 10.874], [10.784, 7.606, 4.984], [7.661, 1.107, 7.365], [5.805, 3.633, 0.895], [3.419, 9.54, 2.244], [9.256, 9.106, 3.762], [10.904, 1.34, 7.255], [7.294, 9.988, 5.575], [9.578, 6.338, 3.107], [3.154, 9.616, 8.093], [8.474, 2.855, 5.299], [6.559, 10.377, 8.334], [4.814, 0.003, 6.761], [0.73, 2.724, 1.824], [11.023, 4.7, 4.795], [1.73, 3.062, 4.054], [4.02, 5.349, 0.306], [6.7, 3.894, 6.867], [8.115, 4.704, 1.442], [10.659, 6.388, 0.673], [0.915, 10.463, 9.789], [4.123, 0.126, 9.799], [0.73, 10.241, 6.988], [1.295, 10.38, 1.095], [1.401, 3.247, 6.763], [6.056, 1.653, 5.334], [10.543, 0.504, 0.229], [6.013, 5.461, 2.882], [8.244, 0.554, 10.248], [5.456, 6.053, 5.457], [3.081, 4.821, 5.46], [3.369, 7.203, 6.747], [9.812, 3.533, 3.032], [8.496, 10.368, 1.214], [1.671, 1.452, 10.983], [9.486, 10.469, 7.973], [8.076, 7.704, 1.288], [3.496, 2.141, 5.531], [10.177, 3.4, 11.224], [7.085, 7.569, 4.157], [3.461, 3.062, 1.676], [4.786, 2.307, 7.797], [4.462, 5.113, 7.735], [4.557, 7.88, 0.431], [1.335, 4.659, 0.105], [6.934, 3.124, 3.246], [8.017, 0.729, 3.813], [3.908, 3.041, 10.296], [6.542, 6.633, 10.398]], "Si": [[4.001, 5.794, 6.385], [10.586, 11.008, 6.962], [0.785, 2.283, 7.918], [7.401, 5.626, 9.404], [3.285, 6.713, 11.214], [0.77, 0.003, 11.141], [4.742, 1.59, 6.37], [4.673, 8.62, 2.053], [7.334, 2.034, 4.358], [0.864, 5.886, 1.016], [2.028, 10.344, 2.533], [6.654, 4.228, 2.092], [5.816, 6.683, 3.91], [2.411, 3.339, 5.514], [7.462, 9.157, 1.099], [8.914, 0.476, 0.417], [5.816, 8.036, 10.403], [4.237, 3.741, 0.454]]}}, "structure_relaxed_by_dft": {"cubic_cell_side_angstrom": 11.258, "positions_angstrom": {"Al": [[5.482, 3.809, 8.252], [0.305, 3.779, 3.227], [0.685, 3.027, 11.25], [7.064, 5.563, 6.441], [6.593, 11.03, 6.651], [9.074, 6.32, 1.384], [8.8, 7.408, 4.302], [9.876, 3.987, 9.549], [9.296, 4.306, 4.594], [3.469, 7.907, 8.321], [9.204, 3.226, 1.4], [11.158, 6.248, 3.98], [4.778, 10.356, 8.581], [1.783, 10.631, 8.299], [8.082, 11.179, 8.685], [3.171, 1.525, 9.829], [2.275, 2.183, 2.52], [10.916, 9.298, 4.495], [8.501, 10.487, 4.512], [8.084, 2.776, 7.079]], "O": [[8.431, 1.732, 1.281], [0.854, 5.476, 2.661], [5.028, 8.465, 9.078], [1.076, 9.587, 3.59], [9.257, 3.477, 8.051], [6.581, 4.22, 9.498], [8.906, 5.423, 9.954], [2.444, 0.561, 2.972], [2.044, 1.252, 8.358], [0.347, 3.144, 9.244], [2.04, 7.03, 0.933], [4.583, 7.496, 3.227], [8.401, 5.678, 5.298], [7.304, 6.336, 7.945], [2.932, 7.009, 9.696], [6.11, 9.328, 2.047], [10.137, 10.721, 5.376], [6.768, 9.214, 10.871], [10.776, 7.597, 4.99], [7.666, 1.103, 7.351], [5.803, 3.625, 0.892], [3.413, 9.54, 2.232], [9.256, 9.092, 3.754], [10.906, 1.342, 7.246], [7.289, 9.975, 5.564], [9.569, 6.319, 3.118], [3.162, 9.613, 8.077], [8.474, 2.857, 5.295], [6.553, 10.371, 8.315], [4.808, 0.002, 6.752], [0.726, 2.726, 1.822], [11.017, 4.692, 4.792], [1.724, 3.06, 4.051], [4.025, 5.353, 0.304], [6.704, 3.891, 6.866], [8.111, 4.708, 1.44], [10.651, 6.39, 0.688], [0.923, 10.469, 9.778], [4.116, 0.12, 9.794], [0.741, 10.24, 6.981], [1.28, 10.383, 1.1], [1.409, 3.251, 6.764], [6.063, 1.639, 5.327], [10.527, 0.517, 0.219], [6.002, 5.451, 2.881], [8.225, 0.547, 10.234], [5.457, 6.039, 5.457], [3.079, 4.826, 5.448], [3.38, 7.206, 6.737], [9.8, 3.531, 3.029], [8.49, 10.368, 1.216], [1.668, 1.455, 10.983], [9.486, 10.464, 7.972], [8.075, 7.702, 1.3], [3.501, 2.151, 5.52], [10.172, 3.404, 11.218], [7.081, 7.558, 4.147], [3.454, 3.079, 1.681], [4.793, 2.299, 7.792], [4.456, 5.096, 7.731], [4.558, 7.879, 0.436], [1.339, 4.66, 0.102], [6.934, 3.122, 3.244], [8.037, 0.726, 3.808], [3.898, 3.039, 10.291], [6.528, 6.618, 10.407]], "Si": [[4.003, 5.789, 6.382], [10.587, 11.001, 6.958], [0.792, 2.284, 7.916], [7.394, 5.618, 9.407], [3.282, 6.715, 11.209], [0.762, 0.011, 11.135], [4.741, 1.589, 6.36], [4.668, 8.618, 2.057], [7.342, 2.029, 4.351], [0.866, 5.885, 1.017], [2.024, 10.342, 2.533], [6.651, 4.224, 2.087], [5.807, 6.675, 3.906], [2.409, 3.345, 5.506], [7.459, 9.153, 1.105], [8.897, 0.481, 0.412], [5.814, 8.027, 10.405], [4.236, 3.744, 0.452]]}}, "run_times": ["melt and quench on the learned potential PET-MAD-S 1.6 (with VASP's single points, to correct its pressure), 6 runs (96 to 104 atoms): 4,679 to 5,391 s each on 4 vCPUs (AMD EPYC).", "r²SCAN+rVV10 relaxation in VASP, 6 runs (96 to 104 atoms): 183 to 563 s each on 16 vCPUs (AMD EPYC).", "r²SCAN response to a field in VASP, 4 runs (96 to 104 atoms): 742 to 1,303 s each on 16 vCPUs (AMD EPYC).", "r²SCAN+rVV10 force constants in VASP, 4 runs (96 to 104 atoms): 412 to 605 s each on 16 vCPUs (AMD EPYC, Intel Xeon).", "r²SCAN+rVV10 elastic constants in VASP, 6 runs (96 to 104 atoms): 475 to 1,056 s each on 16 vCPUs (AMD EPYC, Intel Xeon).", "HSE06 levels in VASP, 4 runs (96 to 104 atoms): 97 to 135 s each on 16 vCPUs (AMD EPYC).", "r²SCAN optical spectrum in VASP, 4 runs (96 to 104 atoms): 302 to 648 s each on 16 vCPUs (AMD EPYC, Intel Xeon).", "r²SCAN response to a field in VASP (again, by damped steps, as the Born charges had missed their sum rule) (104 atoms): 1,266 s on 16 vCPUs (Intel Xeon)."]}